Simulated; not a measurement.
{"formula": "LiCu2Sn", "space_group": "P6_3/mmc", "property": "electric field gradients and quadrupole couplings", "method": {"name": "r²SCAN", "program": "dft", "known_error": "In our tests on 74 crystals, 83 quadrupole couplings of various elements lay typically 10% from the measured ones, and within 25% four times in five, though small ones can be far off."}, "notes": ["The gradients are for atoms at rest. Vzz is the tensor's principal value of largest size. A coupling is the size of eQVzz/h, for the isotope's tabulated quadrupole moment Q (Stone, IAEA, INDC(NDS)-0833, 2021).", "Spin–orbit coupling is left out, which can move the gradients at and beside Sn. In our tests it moved some heavy elements' by next to nothing, and Bi's in Bi₂Se₃ by over half."], "caution": "Some of these results are doubtful; see the notes after them.", "values": {"sites": {"Li": {"Vzz_1e21_V_per_m2": 0.12, "asymmetry": 0.0, "isotope": "7Li", "quadrupole_coupling_size_MHz": 0.117, "highest_NQR_line_MHz": 0.058}, "Cu": {"Vzz_1e21_V_per_m2": -1.99, "asymmetry": 0.0, "Vzz_axis": "along c (along its bonds to Cu and Sn)", "isotope": "63Cu", "quadrupole_coupling_size_MHz": 10.6, "highest_NQR_line_MHz": 5.3}, "Sn": {"Vzz_1e21_V_per_m2": -12.4, "asymmetry": 0.0}}}, "structure": {"cell": {"a": 4.277, "c": 7.567}, "sites": [["Li", "2a", 0, 0, 0], ["Cu", "4f", "1/3", "2/3", 0.5896], ["Sn", "2c", "1/3", "2/3", 0.25]], "relaxed_in": "r²SCAN", "starting_structure": "a calculated one from the Materials Project"}, "ground_state": {"method": "r²SCAN", "program": "dft", "energy_above_hull_meV_per_atom": 15, "magnetic_order": "none"}, "notes_on_the_results": {"notes": ["At Cu, a coarser mesh of k-points changes the gradient by 7%.", "By Löwdin's projections, Cu's d orbitals hold 9.79 electrons, and dxy + dx²−y² − (dxz + dyz)/2 − dz² is +0.04, with z along the axis of Vzz. These counts move charge from anions to cations, so they compare only between sites with like neighbours, and to about 0.03 electron. A positive imbalance makes Vzz more positive, but uneven p orbitals, which aren't counted, often outweigh it.", "At Li and Sn, a coarser mesh of k-points may change the gradient by up to a quarter, or by 0.04 × 10²¹ V/m² where it is small.", "The remaining notes are on the crystal's structure and ground state.", "Learned potentials relaxed some other structures of this formula and put them higher, and DFT didn't calculate them, so one may still be lower."]}, "run_times": {"this_property": ["r²SCAN single point with electric field gradients (8 atoms, 3,971 k-points): 10 s on 16 vCPUs (AMD EPYC).", "r²SCAN single point with electric field gradients (8 atoms, 2,025 k-points): 19 s on 4 vCPUs (AMD EPYC).", "r²SCAN single point (8 atoms, 1,008 k-points): 19 s on 4 vCPUs (AMD EPYC).", "Together these used 5.2 vCPU-minutes."]}}